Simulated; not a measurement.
{"formula": "BiOSe", "space_group": "I4/mmm", "property": "effective masses", "method": {"name": "r²SCAN without spin–orbit coupling or phonons, as the bare bands' conductivity masses, averaged over each edge's carriers at 300 K", "program": "The DFT code and BoltzTraP2 26.3.1", "known_error": "Without spin–orbit coupling, masses in compounds of Tl, Pb, Bi, Po or At can be far off, and in our tests on two lead chalcogenides were about four times the measured ones or more."}, "notes": ["A carrier's mass is the harmonic mean over directions.", "The distance to the next band is the least at one k-point, among the states within 0.1 eV of the edge.", "Spin–orbit coupling on its heavy atoms can change the masses markedly.", "Coordinates of k are in the reciprocal axes of the conventional cell.", "The remaining notes are on the crystal's structure and ground state.", "The ground state's two gaps alone don't show whether spin–orbit coupling has inverted the bands.", "Without spin–orbit coupling, the gap in r²SCAN of a compound of Pb, Bi or Po can be far wider than the real one, as it is in PbTe and Bi₂Te₃.", "With spin–orbit coupling a gap in r²SCAN is usually too narrow, unless the bands are inverted, so it needn't be nearer the real one than the gap without."], "values": {"electron_mass_mₑ": 0.3, "electron_masses_by_direction_mₑ": {"in the ab plane": 0.22, "along c": 0.89}, "electron_density_of_states_mass_mₑ": 0.52, "effective_density_of_conduction_states_at_300_K_per_cm3": 9.4e+18, "conduction_bottom_at": "near k = (0, 0, 0.27)", "distance_to_the_next_conduction_band_eV": 0.65, "hole_mass_mₑ": 0.7, "hole_masses_by_direction_mₑ": {"in the ab plane": 0.5, "along c": 3.2}, "hole_density_of_states_mass_mₑ": 3.4, "effective_density_of_valence_states_at_300_K_per_cm3": 1.6e+20, "valence_top_at": "near k = (0.45, 0, 0.06)", "distance_to_the_next_valence_band_eV": 0.17}, "structure": {"cell": {"a": 3.994, "c": 15.541}, "sites": [["Bi", "4e", 0, 0, 0.1694], ["O", "4d", 0, 0.5, 0.25], ["Se", "4e", 0, 0, 0.4246]], "relaxed_in": "r²SCAN", "starting_structure": "a calculated one from the Alexandria database"}, "ground_state": {"method": "r²SCAN", "program": "dft", "energy_above_hull_meV_per_atom": 39, "magnetic_order": "none"}, "run_times": {"this_property": ["r²SCAN single point with band energies, 5 runs (6 atoms, 243 k-points): from 5 s (bands at 60 k-points) to 17 s (bands at 259 k-points) on 4 vCPUs (AMD EPYC), summing to 52 s.", "r²SCAN single point with band energies, 2 runs (6 atoms, 243 k-points, bands at 320 k-points): 7 to 9 s each on 16 vCPUs.", "BoltzTraP2, band interpolation and Boltzmann transport (6 atoms, 3 bands, 785 irreducible k-points): 31 s on 4 vCPUs (Intel Xeon).", "Together these used 9.8 vCPU-minutes."]}}